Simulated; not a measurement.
{"step": "SiH3Cl* → SiH2Cl* + H*", "covered_by": "(Cp)*, 3 in the cell, or 1.9 a nm²", "abbreviations": {"Cp": "cyclopentadienyl, C5H5"}, "face": "NiSi(111)", "about": "Part of a network of reactions for the thermal atomic layer deposition of NiSi on itself. The slab was cut from the crystal at rev-vdW-DF2's lattice (a = 5.156, b = 3.364, c = 5.600 Å), and is 8.2 Å thick, with its lowest 57% of atoms held and Ni and Si outermost. In rev-vdW-DF2 it had the lowest surface energy, by only 1 to 3%, of 39 endings of 9 low-index faces that aren't polar, each in its smallest cell, at chemical potentials midway between those of the film's equilibria with its two neighbouring solids. In rev-vdW-DF2's tests of this slab with Cl, CO and an adatom, a finer k-mesh than the energies' moved an energy of adsorption by up to 0.01 eV (0.8%), a wider cell (where the site was the same) by 0.009 eV (0.7%), and more held layers by 0.03 eV (2.3%), where the percentages are of those energies' mean size.", "method": "Plane-wave PAW DFT in our DFT code. rev-vdW-DF2 made the structures and vibrations, from starts that learned potentials proposed, and r²SCAN+rVV10, optB88-vdW and RPBE are single points on those structures. optB88-vdW is close kin to rev-vdW-DF2, so their agreement shows little. RPBE has no dispersion, so it binds large fragments too weakly, to the slab and to each other. A star marks what is adsorbed. Energies are electronic, with no zero-point energy unless they say so. PET-MAD ran with D3 dispersion. The slab is Ni56Si64, with its lowest 68 atoms held, in a cell of 1.54 nm² by 25 Å, with a dipole correction. Its k-mesh is 2×2 shifted for structures and 3×3 shifted for energies, which are extrapolated from a Gaussian smearing of 0.2 eV. Each energy had a search for lower electronic states. rev-vdW-DF2's also tested for a magnet, and the other methods have spin only where it found one. In a bond or a structure the slab's atoms are marked (s) and the layer's (l), and z is from the slab's highest atom under the layer alone. Atoms count as bonded within 1.22 times the sum of their covalent radii plus 0.1 Å, and hollows of different stacking aren't told apart. Wavenumbers are with the slab held still, so by the reduced mass the stretch of a bond to one of its atoms is too low, by up to about half where that atom is much the lighter. The layer is held still too, so the stretch of a heavy atom's bond to one of its light atoms can be several times too low. The layer's copies are spectators, and whatever the equation names is added to them. Every structure has that same count, which stay whole on the slab but are arranged anew, and its energy is taken against the layer alone, as its own search arranged it, which needn't be the lowest way. What is added can squeeze the spectators into the rest of a small cell, which can cost more than on a wide face at this coverage. Only a metal atom that is added, bare or in a complex, may bond to spectators, and not if one of its ligands is their like. Any other bond to one counts as another species, and so as another step. Whether such a layer would form, or last at a process's temperature, isn't tested here. Each reactant and product is at its lowest found, in a cell of its own with the whole layer. But SiH3Cl* was sought by landing the free molecule, so a lower form may lie behind a barrier. A path may pass through such a form, and the values still count from the given one.", "the_layer_alone_in_rev-vdW-DF2": {"copies_by_their_bonds": {"C to 1 Si (×3)": 3}}, "search": "The learned potential PET-MAD began 18 scans and 40 guesses with the bonds half made, tried tops in 96 further arrangements of the spectators, and refined the lowest. DFT tried 3 of its lowest paths, and a lower one may exist. Moves between sites, of the spectators too, are taken to be faster than the step.", "known_errors": ["Against 15 barriers of small molecules on Ru, Rh, Ir and NiAl, derived from measurements (three are those of functionals that match molecular beams, one of them RPBE), the mean absolute error was 0.41 eV (46% of the mean size) in rev-vdW-DF2, 0.50 (55%) in r²SCAN+rVV10, 0.35 (39%) in optB88-vdW and 0.16 (18%) in RPBE. On average rev-vdW-DF2 put the 7 from the gas 0.56 eV (77%) too low, the 5 splittings on the surface 0.29 eV (31%) too low and the 3 recombinations 0.28 eV (22%) too high. In rev-vdW-DF2, 29 differences between them of over 0.2 eV (0.87 on average) were 58% off, and 86% had the right sign. So rev-vdW-DF2 missed our pass mark (0.2 eV and 25%, with differences under 50% off and 85% right in sign). RPBE met it. Trends between faces are barely tested. No measured case had a halogen, a precursor or a large ligand, or was on Mo or a silicide.", "That check is of clean faces. Among spectators only two values were checked, water's binding among O on Ru and CO's barrier to burning among O on Rh (with 0.44 of a layer, against the measured 0.5), and the mean absolute error was 0.18 eV (20% of the mean size) in rev-vdW-DF2, 0.33 (37%) in r²SCAN+rVV10, 0.18 (21%) in optB88-vdW and 0.27 (30%) in RPBE. These are too few for a pass.", "A lower arrangement may exist. A fragment that is no step's reactant has seldom had such a start.", "Of 161 random states and tops on covered faces, a search twice as long from another seed found one lower by over 0.1 eV for 29 (18%), by 1.12 eV at most, and only a higher one for 25. It found one for 1 of the 2 that had none.", "In 14 random cases with no spin in the narrower cells, VASP's r²SCAN+rVV10 gave the saddles' heights over their two ends within 0.008 eV of this program's on average (1.0% of their mean size), and 0.04 eV at worst."], "outcome": "The top is a saddle that was converged on DFT's forces, with a negative curvature along its mode. DFT relaxations from its two sides gave the structures before and after it. Those could stop at 0.05 eV/Å, so either may be a shelf and no true minimum.", "top_above_the_reactants_eV": {"covered": {"rev-vdW-DF2": 0.26, "r²SCAN+rVV10": 0.15, "optB88-vdW": 0.27, "RPBE": 0.16, "range": "0.12 eV, 57% of their mean size (0.12 eV without RPBE)"}, "clean": {"rev-vdW-DF2": 0.17, "r²SCAN+rVV10": 0.14, "optB88-vdW": 0.22, "RPBE": 0.27}}, "top_above_the_free_molecule_eV": {"covered": {"rev-vdW-DF2": -0.25, "r²SCAN+rVV10": -0.48, "optB88-vdW": -0.19, "RPBE": 0.37, "range": "0.85 eV, 264% of their mean size (0.29 eV without RPBE)", "signs": "differ, but only by RPBE's"}, "clean": {"rev-vdW-DF2": -0.18, "r²SCAN+rVV10": -0.23, "optB88-vdW": -0.19, "RPBE": 0.45}}, "top_above_the_products_eV": {"covered": {"rev-vdW-DF2": 1.41, "r²SCAN+rVV10": 1.37, "optB88-vdW": 1.65, "RPBE": 1.54, "range": "0.28 eV, 19% of their mean size (0.28 eV without RPBE)"}, "clean": {"rev-vdW-DF2": 1.43, "r²SCAN+rVV10": 1.61, "optB88-vdW": 1.47, "RPBE": 1.48}}, "reaction_energy_eV": {"covered": {"rev-vdW-DF2": -1.15, "r²SCAN+rVV10": -1.22, "optB88-vdW": -1.39, "RPBE": -1.38, "range": "0.24 eV, 19% of their mean size (0.24 eV without RPBE)", "signs": "agree"}, "clean": {"rev-vdW-DF2": -1.26, "r²SCAN+rVV10": -1.47, "optB88-vdW": -1.24, "RPBE": -1.21}}, "rise_of_the_top_from_the_clean_face_eV": {"rev-vdW-DF2": -0.07, "r²SCAN+rVV10": -0.25, "optB88-vdW": 0.0, "RPBE": -0.08, "range": "0.25 eV, of values near zero (0.25 eV without RPBE)", "signs": "too near zero to tell"}, "entrance": "PET-MAD pressed the molecule through the layer onto the slab and lifted it off in several ways, and DFT relaxed only the highest point of the lowest one or two, with the height of its centre held and springs that keep its bonds from stretching far, which can raise it. A point whose layer then moved by over 0.8 Å is passed over, so the easiest way in may be lower. It lay 3.8 Å from the slab, and at -0.31 eV against the free molecule in rev-vdW-DF2. So no clear barrier over the gas was seen, but the potential may hide one further in. The layer moved by up to 0.6 Å in that relaxation, so a point further in may lie higher.", "rates": {"about": "By transition-state theory, at kT/h over the highest in free energy of the top and the two sides, with no tunnelling, diffusion or count of equivalent paths. Where two fragments meet, a constant is per site, and is to be multiplied by both coverages. The adsorbate's atoms vibrate harmonically on a rigid slab, with imaginary modes and those under 50 cm⁻¹ raised to that, which understates the entropy of what is loosely bound. They leave out the layer's own vibrations and the entropy of its arrangements.", "°C": [200, 300, 400], "forward": {"rev-vdW-DF2_zero_point_change_to_the_top_eV": -0.05, "rev-vdW-DF2_prefactor_over_the_top_at_300_°C_per_s": "1.7e+12", "log10_rate_constant_per_s": {"rev-vdW-DF2": [9.9, 10.3, 10.6], "r²SCAN+rVV10": [11.1, 11.3, 11.5], "optB88-vdW": [9.9, 10.3, 10.6], "RPBE": [11.0, 11.2, 11.4], "range": [1.2, 1.0, 0.9], "range_without_RPBE": [1.2, 1.0, 0.9]}}, "backward": {"rev-vdW-DF2_zero_point_change_to_the_top_eV": -0.07, "rev-vdW-DF2_prefactor_over_the_top_at_300_°C_per_s": "1.5e+12", "log10_rate_constant_per_s": {"rev-vdW-DF2": [-2.2, 0.3, 2.1], "r²SCAN+rVV10": [-1.8, 0.7, 2.4], "optB88-vdW": [-4.8, -1.8, 0.3], "RPBE": [-3.5, -0.8, 1.2], "range": [3.0, 2.5, 2.1], "range_without_RPBE": [3.0, 2.5, 2.1]}}, "from_the_gas": {"about": "Of an ideal gas that is trapped at every collision, and then either leaves or takes this step, on 15 sites a nm². It assumes a free way to where the path begins, which may be a ready hole in the layer, so the real chance may be orders of magnitude lower.", "collisions_per_site_and_s_at_10_Pa": [9900.0, 9000.0, 8300.0], "log10_chance_per_collision_if_the_way_in_is_free": {"rev-vdW-DF2": [-1.0, -1.4, -1.7], "r²SCAN+rVV10": [0.0, -0.1, -0.3], "optB88-vdW": [-1.7, -2.0, -2.1], "RPBE": [-7.6, -6.9, -6.3], "range": [7.6, 6.8, 6.0], "range_without_RPBE": [1.7, 1.9, 1.8]}}}, "in_rev-vdW-DF2": {"apart": {"SiH3Cl*": "Si to 1 Ni and 1 Si; H to 1 Ni", "H*": "H to 1 Si", "SiH2Cl*": "Si to 1 Si"}, "along_the_path": {"before": {"eV_against_the_top_on_the_structures_mesh": -0.05, "parting_Si1–H3_Å": 1.66, "bonded": "Si to 2 Ni and 1 Si; H to 1 Ni (×2)"}, "top": {"eV_against_the_top_on_the_structures_mesh": 0.0, "parting_Si1–H3_Å": 1.95, "bonded": "Si to 2 Ni and 1 Si; H to 1 Ni (×2)"}, "after": {"eV_against_the_top_on_the_structures_mesh": -0.89, "parting_Si1–H3_Å": 3.48, "bonded": "Si to 2 Ni and 1 Si; H to 1 Ni; H to 1 Si"}}, "at_the_top": {"bonds_to_the_slab_Å": {"Si1–Ni(s)": [2.27, 2.44], "Si1–Si(s)": [2.62], "H2–Ni(s)": [1.67], "H3–Ni(s)": [1.57]}, "own_bonds_Å": {"Si1–H2": 1.62, "Si1–H4": 1.5, "Si1–Cl5": 2.13}, "bader_charge_e": -0.21, "bader_charges_e": {"Si1": 1.95, "H2": -0.54, "H3": -0.24, "H4": -0.64, "Cl5": -0.73}, "work_function_eV": {"the_layer_alone": 3.72, "with_it": 4.15}, "wavenumbers_cm-1": "436i 64 104 157 203 260 447 462 545 691 790 1195 1495 1581 2085", "to_the_nearest_spectators_Å": ["Cl5–H(l) 2.34", "Si1–H(l) 3.38", "H4–H(l) 4.27"], "structure_Å": "Si1 0.00 0.00 1.69; H2 -1.00 -1.23 1.37; H3 1.67 0.93 1.27; H4 -0.89 1.11 2.16; Cl5 0.72 -0.60 3.60; Ni(s) -0.98 -1.03 -0.29; Si(s) -0.65 1.45 -0.40; Ni(s) 1.36 0.25 -0.11; H(l) 1.79 -2.18 2.25; H(l) -3.31 0.33 2.25; H(l) -4.44 3.45 2.45"}}, "notes": ["SiH3Cl* is bound differently on the clean face (no bond to the slab), so the two faces' values are of unlike states.", "Some of the clean face's values are from a cell of another width.", "On the clean face, the saddle's mode hardly changes the reacting Si–H distance, so it's mainly another motion, such as a turn, a slide or an approach to the slab.", "The two faces' tops are bound in unlike ways, so their difference includes a change of path.", "In RPBE the reactant lies above the free molecule at this structure, so barriers and rates from that state mean little there."], "doubts": ["Some of these results are doubtful; see the notes after them."], "notes_on_the_results": {"doubts": ["In rev-vdW-DF2 1 of 6 starts of SiH3Cl* didn't stay as they were. The lowest of those became SiH2Cl* + H*, 0.12 eV below the given state, which may be short-lived.", "The top, with the layer, moves an atom of the slab by about 1.18 Å, so it doesn't simply lie on the face as that was cut."]}, "run_times": ["a search for a fragment's layers with the learned potential PET-MAD (200 atoms): 3,803 s on 16 vCPUs (AMD EPYC).", "anneals by molecular dynamics, and relaxations with a learned potential, and not DFT (150 atoms): 98 s on one shared H100.", "relaxations with a learned potential, and not DFT (150 atoms): 2 s on one shared H100.", "rev-vdW-DF2 relaxation of a slab in our DFT code, 5 runs (150 atoms): 101 to 195 s each on 16 vCPUs (AMD EPYC).", "rev-vdW-DF2 single point on a slab in our DFT code, with a search for lower electronic states, 4 runs (150 to 155 atoms): 44 to 1,449 s each on 16 vCPUs (AMD EPYC, Intel Xeon).", "a search for a fragment's poses with the learned potential PET-MAD (125 atoms): 343 s on 16 vCPUs (AMD EPYC).", "a search for a step's saddles with the learned potential PET-MAD, 2 runs (125 to 155 atoms): 2,522 to 2,670 s each on 16 vCPUs (AMD EPYC, Intel Xeon).", "a search for a fragment's poses among spectators with the learned potential PET-MAD (155 atoms): 2,025 s on 16 vCPUs (AMD EPYC).", "rev-vdW-DF2 search for a saddle and its ends in our DFT code, with the learned potential PET-MAD choosing the steps (155 atoms): 2,798 s on 16 vCPUs (Intel Xeon).", "r²SCAN+rVV10 single point on a slab in our DFT code, with a search for lower electronic states, 2 runs (150 to 155 atoms): 278 to 778 s each on 16 vCPUs (AMD EPYC, Intel Xeon).", "optB88-vdW single point on a slab in our DFT code, with a search for lower electronic states, 2 runs (150 to 155 atoms): 104 to 192 s each on 16 vCPUs (AMD EPYC, Intel Xeon).", "RPBE single point on a slab in our DFT code, with a search for lower electronic states, 2 runs (150 to 155 atoms): 141 to 289 s each on 16 vCPUs (Intel Xeon).", "rev-vdW-DF2 force constants of an adsorbate by finite differences in our DFT code (155 atoms): 1,235 s on 16 vCPUs (Intel Xeon)."]}